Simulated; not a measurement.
{"formula": "TaNi3", "space_group": "P2_1/m", "property": "orbital make-up of the electronic states", "method": {"name": "r²SCAN, with Löwdin's projections of the states", "program": "our DFT code", "known_error": "In our tests on 61 crystals, our DFT code and VASP agreed within 0.05 eV on a centre and 1 point on a share nine times in ten, but another choice of orbitals often changes a share by 10 to 60% of itself, and typically moves a centre by 0.1 eV, or by 0.3 for an early metal's d and 0.7 for a metal's p."}, "notes": ["Our DFT code projects the states on free atoms' orbitals, made orthogonal by Löwdin's method, and our own script averages over energy, so counts and shares are approximate.", "A shell's centre is the mean energy of the middle 80% of its filled states, over all its element's atoms, and its marks are the means around their 10% and 90% points. Its count includes its share of the bonds, so a formally empty shell has one too.", "Energies are from the Fermi level, and states are counted down to −12 eV, or −17 for Ta 5d. A shell may have gaps between its marks, so its centre is a mean and needn't be a level. Weight in a distant band can pull a mark far out, and the centre too.", "Densities of states are of both spins, and are converged to about 5%, except beside narrow peaks and in dips. Those at the Fermi level are averaged over about 0.1 eV, so beside a steep edge they take in its tail.", "The rest of the states lies in shells that aren't named, such as most elements' outer s, or in no orbital, as between the atoms. Most metals' empty p shells aren't projected on, so their neighbours' counts and shares take in part of that weight.", "These states are calculated without spin–orbit coupling, which would split Ta 5d."], "structure": {"cell": {"a": 4.5, "b": 5.073, "c": 8.562, "beta": 100.86}, "sites": [["Ta", "2e", 0.1122, 0.25, 0.3782], ["Ta", "2e", 0.2896, 0.25, 0.8725], ["Ni", "2e", 0.7013, 0.25, 0.1266], ["Ni", "2e", 0.8661, 0.25, 0.6238], ["Ni", "4f", 0.2053, 0.0013, 0.1233], ["Ni", "4f", 0.3864, 0.5026, 0.6268]], "relaxed_in": "r²SCAN", "starting_structure": "a calculated one from the Materials Project"}, "values": {"filled_shells": {"Ta 5d": {"electrons_per_atom": 4.1, "centre_eV": -3.44, "lower_mark_eV": -5.4, "upper_mark_eV": -1.1}, "Ni 3d": {"electrons_per_atom": 8.8, "centre_eV": -2.33, "lower_mark_eV": -4.1, "upper_mark_eV": -0.9}}, "states_at_the_fermi_level_per_eV_per_atom": 0.43, "mean_states_per_eV_per_atom_in_ranges_from_the_fermi_level": {"−1.5 to 0 eV": 1.27, "−0.3 to 0 eV": 0.34, "0 to 0.3 eV": 0.52, "0 to 1.5 eV": 0.56}, "shares_at_the_fermi_level_percent": {"Ni 3d": 55, "Ta 5d": 28, "the rest": 17}, "states_at_the_fermi_level_per_eV_per_atom_of_its_element": {"Ta 5d": 0.48, "Ni 3d": 0.31}}, "ground_state": {"method": "r²SCAN", "program": "our DFT code", "energy_above_hull_meV_per_atom": 0, "magnetic_order": "none"}, "notes_on_the_results": {"notes": ["Within 1.5 eV of the Fermi level the density of states, per eV and atom and averaged over about 0.1 eV, is highest (2.57) at the lower end of that range. Within 1.5 eV of the Fermi level it is lowest (0.33) at −0.15 eV."]}, "run_times": {"this_property": ["Our DFT code, r²SCAN single point with density of states (16 atoms, 280 k-points, 1,560-point k-mesh for the density of states): 80 s on 16 vCPUs (AMD EPYC)."]}}